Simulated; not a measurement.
{"formula": "LiTl3F4", "space_group": "Pmn2_1", "property": "electric field gradients and quadrupole couplings", "method": {"name": "r²SCAN", "program": "dft", "known_error": "In our tests on 74 crystals, 83 quadrupole couplings of various elements lay typically 10% from the measured ones, and within 25% four times in five, though small ones can be far off."}, "notes": ["The gradients are for atoms at rest. Vzz is the tensor's principal value of largest size. A coupling is the size of eQVzz/h, for the isotope's tabulated quadrupole moment Q (Stone, IAEA, INDC(NDS)-0833, 2021). A site's number counts its element's sites in the structure's order.", "Spin–orbit coupling is left out, which can move the gradients at and beside Tl. In our tests it moved some heavy elements' by next to nothing, and Bi's in Bi₂Se₃ by over half.", "We haven't compared a gradient at Tl1 and Tl2 with measurement, so the known error doesn't cover it.", "The remaining notes are on the crystal's structure and ground state.", "Without spin–orbit coupling, the gap in r²SCAN of a halide of Tl or Pb is typically about 10% too narrow.", "With spin–orbit coupling a gap in r²SCAN is usually too narrow, so it needn't be nearer the real one than the gap without."], "caution": "Some of these results are doubtful; see the notes after them.", "structure": {"cell": {"a": 8.204, "b": 5.937, "c": 6.355}, "sites": [["Li", "2a", 0, 0.244, 0], ["Tl", "2a", 0, 0.7309, 0.4693], ["Tl", "4b", 0.233, 0.7639, 0.9771], ["F", "2a", 0, 0.5148, 0.1437], ["F", "2a", 0, 0.9818, 0.162], ["F", "4b", 0.1939, 0.2165, 0.8511]], "relaxed_in": "r²SCAN", "starting_structure": "a calculated one from the Alexandria database"}, "values": {"sites": {"Li": {"Vzz_1e21_V_per_m2": 0.066, "asymmetry": 0.65, "Vzz_axis": "at 82° to its shortest bond (to F)", "isotope": "7Li", "quadrupole_coupling_size_MHz": 0.064, "highest_NQR_line_MHz": 0.034}, "Tl1": {"Vzz_1e21_V_per_m2": -18.5, "asymmetry": 0.54}, "Tl2": {"Vzz_1e21_V_per_m2": -14.9, "asymmetry": 0.16}, "F1": {"Vzz_1e21_V_per_m2": 2.13, "asymmetry": 0.14}, "F2": {"Vzz_1e21_V_per_m2": 1.75, "asymmetry": 0.1}, "F3": {"Vzz_1e21_V_per_m2": -1.31, "asymmetry": 0.8}}}, "ground_state": {"method": "r²SCAN", "program": "dft", "energy_above_hull_meV_per_atom": 46, "magnetic_order": "none"}, "notes_on_the_results": {"notes": ["Where the asymmetry is near 1, Vzz's sign and axis say little."]}, "run_times": {"this_property": ["r²SCAN single point with electric field gradients (16 atoms, 144 k-points): 38 s on 4 vCPUs (Intel Xeon)."]}}